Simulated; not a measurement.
{"formula": "HfCoNiAl", "space_group": "F-43m", "property": "magnetic ground state among collinear orders", "method": {"name": "r²SCAN", "program": "dft", "known_error": "On metals of V to Ni other than oxides and halides in our tests, it told rightly whether a magnet has a net moment or is an antiferromagnet in 82 of 96, made strong magnets' net moments 14% too large on average, and gave moments to 13 of 22 that have no magnetic order. Its competing phases and elements may have used any of our builds. Put on one zero, their energies agreed within 0.13 meV per atom in nine of ten, but about one magnetic run in fifty ended in another state."}, "notes": ["The moments are spins alone, and a site's is that within a sphere whose radius is about 0.4 of its atom's shortest bond.", "The values with spin–orbit coupling rest on a further run, with no atom moved and the spins started along c. All the others leave it out.", "The polarisation is averaged over about 0.1 eV.", "Moments that are too large can reverse the polarisation's sign, as they do in iron.", "r²SCAN puts the magnetic metals Cr, Fe and Co too low in energy beside many of their compounds, so one that has been made can seem unstable, most of all where that element is among its competing phases.", "In our tests r²SCAN made most magnetic metals' net moments too large, a few by over half. A weak moment can be several times too large, and even a large one may not be real."], "caution": "Some of these results are doubtful; see the notes after them.", "values": {"magnetic_order": "ferromagnetic", "kind_of_order_is_decided_in_this_method": true, "net_moment_μB_per_formula_unit": 1.99, "magnetisation_T": 0.42, "site_moments_μB": {"Co": 1.45, "Ni": 0.64}, "spin_polarisation_at_fermi_level_percent": 73, "with_spin_orbit": {"sizes_of_spin_moments_μB": {"Co": 1.44, "Ni": 0.64}, "net_spin_moment_μB_per_formula_unit": 1.98}, "without_it_on_the_same_k_points": {"sizes_of_spin_moments_μB": {"Co": 1.45, "Ni": 0.64}, "net_spin_moment_μB_per_formula_unit": 1.99}, "list_of_orders": [{"order": "parallel spins", "energy_meV_per_magnetic_atom": 0}, {"order": "spins opposed in 1/6 of the Co–Ni pairs at 3.03 Å and 1/3 of the Co–Co pairs at 4.28 Å (0.4 μB on Ni)", "energy_meV_per_magnetic_atom": 26}, {"order": "spins opposed in 2/3 of the Co–Co pairs at 4.28 Å (0.1 μB on Ni)", "energy_meV_per_magnetic_atom": 28}]}, "structure": {"cell": {"a": 6.059}, "sites": [["Hf", "4a", 0, 0, 0], ["Co", "4c", 0.25, 0.25, 0.25], ["Ni", "4d", 0.75, 0.75, 0.75], ["Al", "4b", 0.5, 0.5, 0.5]], "relaxed_in": "r²SCAN", "starting_structure": "a calculated one from the Open Quantum Materials Database"}, "ground_state": {"method": "r²SCAN", "program": "dft", "energy_above_hull_meV_per_atom": 3}, "notes_on_the_results": {"notes": ["By their coarse meshes of k-points, the list's energies can be several meV off.", "This is the lowest state found from eight collinear starts. The list's distances and energies, per Co or Ni atom, are from rougher runs with fewer k-points, on the structure relaxed from parallel spins. With the two compared states relaxed and with the full k-points, the best other state of short period (spins opposed in 2/3 of the Co–Co pairs at 4.28 Å) lies 27 meV per Co or Ni atom higher. An order that turns over less often, as with two layers up and two down, or unevenly, as with one spin in four, lies closer to parallel spins, at +22 meV per Co or Ni atom with the full k-points, but isn't counted as the best other state. The list leaves out further states, from +40 up.", "The minority spin has a gap of 0.76 eV, with the Fermi level within 0.05 eV of its upper edge."]}}